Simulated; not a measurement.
{"formula": "Ti3NbFe4", "space_group": "P4/mmm", "property": "relaxed structure and formation energy", "method": {"name": "r²SCAN", "program": "dft", "known_error": "On magnetic metals in our tests, it missed measured formation enthalpies by 0.08 eV per atom and volumes by 2% on average. Its competing phases and elements may have used any of our builds. Put on one zero, their energies agreed within 0.13 meV per atom in nine of ten, but about one magnetic run in fifty ended in another state."}, "notes": ["A learned potential took the relaxation's first steps, and DFT finished it. No distortion of lower symmetry was looked for, except any that an order of spins or orbitals brings, so the crystal may be unstable against one.", "The hull is built from a list of measured and predicted phases of these elements, in the same method. Most of those were relaxed by a learned potential and then loosely by DFT, which in a few left the potential's cell as it was.", "In our tests the cohesive energies of 22 transition metals missed by 0.4 eV per atom on average, and a compound carries its elements' errors in proportion.", "The states at the Fermi level are averaged over about 0.1 eV.", "A label such as Ti1 counts that element's sites, in the structure's order.", "The formation energy is relative to ω-Ti (lower in r²SCAN than its usual form), bcc Nb and ferromagnetic bcc Fe.", "Our list of phases has no other structure of this formula, so none was compared.", "r²SCAN puts the magnetic metals Cr, Fe and Co too low in energy beside many of their compounds, so one that has been made can seem unstable, most of all where that element is among its competing phases. In our tests, the formation energies of CoSb, Co₂P, Zr₂Co, HfCo₂, FeGe, FeSi and Cr₃Si lay about 0.1 to 0.2 eV per atom above measured ones, but those of Pt's alloys with Cr or Fe (CrPt₃, FePt, FePt₃ and Fe₃Pt) lay about as far below.", "r²SCAN can give a metal moments that are too large, or that the real one lacks, and can choose the wrong order."], "structure": {"cell": {"a": 3.023, "c": 12.109}, "sites": [["Ti", "1a", 0, 0, 0], ["Ti", "2g", 0, 0, 0.2467], ["Nb", "1b", 0, 0, 0.5], ["Fe", "2h", 0.5, 0.5, 0.1235], ["Fe", "2h", 0.5, 0.5, 0.3714]], "relaxed_in": "r²SCAN", "before_relaxation": {"source": "a calculated one from the Alexandria database", "space_group": "P4/mmm", "cell": {"a": 2.972, "c": 12.027}, "sites": [["Ti", "1a", 0, 0, 0], ["Ti", "2g", 0, 0, 0.2458], ["Nb", "1b", 0, 0, 0.5], ["Fe", "2h", 0.5, 0.5, 0.1223], ["Fe", "2h", 0.5, 0.5, 0.3667]]}}, "values": {"formation_energy_eV_per_atom": -0.138, "energy_above_hull_meV_per_atom": 58, "cohesive_energy_eV_per_atom": 5.03, "band_gap_eV": 0.0, "states_at_fermi_level_per_eV_per_atom": 0.68, "unenhanced_sommerfeld_coefficient_mJ_per_K2_per_mol_of_atoms": 1.6, "density_g_per_cm3": 6.9, "volume_Å3_per_atom": 13.83, "magnetic_order": "ferrimagnetic", "kind_of_order_is_decided_in_this_method": true, "net_moment_μB_per_formula_unit": 2.58, "dimensions_of_bonding": 3, "is_polar": false, "nearest_neighbours_Å": {"Ti–Fe": 2.61, "Nb–Fe": 2.64}, "neighbours": {"Ti1": "8 Fe at 2.61 Å and 6 Ti (2 at 2.99 and 4 at 3.02 Å)", "Ti2": "8 Fe (4 at 2.61 and 4 at 2.62 Å), 5 Ti (1 at 2.99 and 4 at 3.02 Å) and 1 Nb at 3.07 Å", "Nb": "8 Fe at 2.64 Å, 4 Nb at 3.02 Å and 2 Ti at 3.07 Å", "Fe1": "8 Ti at 2.61 Å and 6 Fe (1 at 2.99, 1 at 3.00 and 4 at 3.02 Å)", "Fe2": "4 Ti at 2.62 Å, 4 Nb at 2.64 Å and 6 Fe (1 at 3.00, 4 at 3.02 and 1 at 3.11 Å)"}, "lowest_mixture_of_other_formulas": [{"formula": "TiFe", "space_group": "Pm-3m", "share_of_atoms": 0.5, "formation_energy_eV_per_atom": -0.228, "structure_is_from": "the Materials Project"}, {"formula": "TiFe2", "space_group": "Fd-3m", "share_of_atoms": 0.375, "formation_energy_eV_per_atom": -0.218, "structure_is_by_analogy": true}, {"formula": "Nb", "share_of_atoms": 0.125}], "energy_above_that_mixture_meV_per_atom": 58}, "notes_on_the_results": {"notes": ["The TiFe₂ in the mixture lies 7 meV per atom below a measured form, which is in space group P6_3/mmc (COD 1539904)."]}, "run_times": {"relaxation_and_ground_state": ["The learned potential PET-OMat, first guess at the structure, which DFT may not use (8 atoms): 13 s on 4 vCPUs (AMD EPYC).", "r²SCAN single point, 3 runs (8 atoms, spin-polarised): from 29 s (256 k-points, light settings) to 4.8 min (288 k-points, light settings) on 4 vCPUs (AMD EPYC), summing to 5.9 min.", "r²SCAN relaxation, 4 runs (spin-polarised): from 10 s (8 atoms, 288 k-points, 7 steps) to 62 s (16 atoms, 432 k-points, 5 steps) on 16 vCPUs (AMD EPYC), summing to 2.2 min.", "r²SCAN single point, 37 runs: from 9 s (8 atoms, 288 k-points, light settings) to 1.8 min (8 atoms, 288 k-points, spin-polarised, light settings) on 4 vCPUs (AMD EPYC), summing to 23 min.", "r²SCAN single point, 15 runs (16 atoms, spin-polarised): from 14 s (144 k-points, light settings) to 51 s (432 k-points) on 16 vCPUs (AMD EPYC), summing to 6.2 min.", "r²SCAN single point with band energies (8 atoms, 768 k-points, bands at 196 k-points, spin-polarised): 19 s on 16 vCPUs (AMD EPYC).", "Together these used 4.3 vCPU-hours."]}}